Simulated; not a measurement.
{"formula": "Pr3Sn5", "space_group": "Cmcm", "property": "electric field gradients and quadrupole couplings", "method": {"name": "r²SCAN", "program": "our DFT code", "known_error": "In our tests on 74 crystals, 83 quadrupole couplings of various elements lay typically 10% from the measured ones, and within 25% four times in five, though small ones can be far off."}, "notes": ["The gradients are for atoms at rest. Vzz is the tensor's principal value of largest size. A site's number counts its element's sites in the structure's order.", "Spin–orbit coupling is left out, which can move the gradients at and beside Sn. In our tests it moved some heavy elements' by next to nothing, and Bi's in Bi₂Se₃ by over half.", "In our tests on five metals of lanthanides with 4f in the core, each relaxed in both codes, our DFT code's and VASP's gradients at atoms other than the lanthanide and Pt differed by up to a quarter, and small ones and their asymmetries by more.", "The remaining notes are on the crystal's structure and ground state.", "A real form can lie above another if it is made at high pressure or temperature. DFT can also misrank two forms, as r²SCAN puts rutile above anatase, and hcp Co above bcc.", "Pr is calculated as trivalent, with its 4f electrons held in the core, so their moment and levels are left out. Its PAW file is pslibrary's, regenerated with an added f projector that was set by agreement with VASP.", "The ground state's values with spin–orbit coupling are our DFT code's without it, plus the changes that VASP finds in r²SCAN, since our DFT code can't add it with our PAW files that hold 4f electrons in the core."], "caution": "Some of these results are doubtful; see the notes after them.", "values": {"sites": {"Pr1": {"Vzz_1e21_V_per_m2": null}, "Pr2": {"Vzz_1e21_V_per_m2": null}, "Sn1": {"Vzz_1e21_V_per_m2": -13.6, "asymmetry": 0.26, "Vzz_axis": "along c"}, "Sn2": {"Vzz_1e21_V_per_m2": 15.6, "asymmetry": 0.97}, "Sn3": {"Vzz_1e21_V_per_m2": 7.37, "asymmetry": 0.59, "Vzz_axis": "at 21° to its shortest bond (to Sn)"}}}, "structure": {"cell": {"a": 10.327, "b": 8.25, "c": 10.68}, "sites": [["Pr", "4c", 0, 0.1384, 0.25], ["Pr", "8e", 0.3003, 0, 0], ["Sn", "4c", 0, 0.5277, 0.25], ["Sn", "8f", 0, 0.1765, 0.5486], ["Sn", "8g", 0.2101, 0.7849, 0.25]], "relaxed_in": "r²SCAN", "starting_structure": "a calculated one from the Materials Project"}, "ground_state": {"method": "r²SCAN", "program": "our DFT code", "energy_above_hull_meV_per_atom": 24, "magnetic_order_without_4f_moments": "none"}, "notes_on_the_results": {"notes": ["In 10²¹ V/m², Vzz comes out as −2.52 (asymmetry 0.52) at Pr1 and +1.35 (asymmetry 0.68) at Pr2. That isn't given as a value, since the 4f electrons are frozen as a round shell, which leaves out their own gradient.", "By Löwdin's projections, Sn1's p orbital along the axis of Vzz holds 1.03 electrons, and the two across it 0.84 each on average; Sn2's p orbital along the axis of Vzz holds 0.77 electrons, and the two across it 0.98 each on average; Sn3's p orbital along the axis of Vzz holds 0.84 electrons, and the two across it 0.96 each on average. These counts move charge from anions to cations, so they compare only between sites with like neighbours, and to about 0.03 electron. In our tests such counts followed large changes of a gradient, but not always those of about 10%.", "Where the asymmetry is near 1, Vzz's sign and axis say little.", "The remaining notes are on the crystal's structure and ground state.", "The crystal lies 24 meV per atom above another structure of this formula, one built by analogy with a form of Pr₃Ge₅, in space group Fdd2."]}, "run_times": {"this_property": ["Our DFT code, r²SCAN single point with electric field gradients, 2 runs (16 atoms): 13 s (192 k-points) and 30 s (500 k-points) on 16 vCPUs (AMD EPYC).", "Our DFT code, r²SCAN single point (16 atoms, 192 k-points): 22 s on 16 vCPUs (AMD EPYC).", "Together these used 17 vCPU-minutes."]}}